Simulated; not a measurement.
{"formula": "Hg2CdZnS4", "space_group": "I-42m", "property": "Raman spectrum", "method": {"name": "harmonic modes at Γ, from force constants, Born charges and Raman tensors by perturbation theory in r²SCAN, with Placzek's formula for a powder's areas at 532 nm and 300 K, off resonance", "program": "The DFT code, with our own scripts for the modes, their symmetries and their areas", "known_error": "In our tests on 40 insulators, half of 110 measured Raman lines were met within 1.4%, and nine in ten within 7%; the line of largest area was the one that is measured strongest in 8 of 10 crystals (whose spectra we took from memory), and no efficiency was set against a measured one."}, "notes": ["Strongest means of largest area. Widths aren't calculated, and a narrow line may stand taller.", "Only a few kinds of bond are examined in naming a mode's motion, so it may also stretch others.", "The values leave out spin–orbit coupling."], "caution": "Some of these results are doubtful; see the notes after them.", "values": {"lines_allowed_by_symmetry": 14, "strongest_line_cm-1": 296, "strongest_line_percent_of_area": 23, "strongest_line_efficiency_1e-9_per_cm_per_sr": 630, "total_efficiency_1e-9_per_cm_per_sr": 2800, "lines": [{"frequency_cm-1": 31, "symmetry": "B1", "area_percent_of_strongest": null, "kinetic_energy_and_motion": "Hg 96%"}, {"frequency_cm-1": 36, "symmetry": "E", "area_percent_of_strongest": null, "kinetic_energy_and_motion": "Cd 38%, Hg 37%"}, {"frequency_cm-1": 53, "symmetry": "E", "area_percent_of_strongest": 81, "kinetic_energy_and_motion": "Hg 84%"}, {"frequency_cm-1": 71, "symmetry": "B2", "area_percent_of_strongest": 15, "kinetic_energy_and_motion": "Cd 63%, Zn 26%"}, {"frequency_cm-1": 133, "symmetry": "B2", "area_percent_of_strongest": 43, "kinetic_energy_and_motion": "Hg 39%, Zn 35%, S 17%"}, {"frequency_cm-1": 138, "symmetry": "E", "area_percent_of_strongest": 36, "kinetic_energy_and_motion": "Zn 43%, Cd 33%"}, {"frequency_cm-1": 206, "symmetry": "E", "area_percent_of_strongest": 52, "kinetic_energy_and_motion": "S 78%"}, {"frequency_cm-1": 216, "symmetry": "B2", "area_percent_of_strongest": 31, "kinetic_energy_and_motion": "S 68%, Zn 20%"}, {"frequency_cm-1": 264, "symmetry": "E", "area_percent_of_strongest": 15, "kinetic_energy_and_motion": "S 90%"}, {"frequency_cm-1": 276, "symmetry": "A1", "area_percent_of_strongest": 1, "kinetic_energy_and_motion": "S 100%"}, {"frequency_cm-1": 288, "symmetry": "E", "area_percent_of_strongest": 48, "kinetic_energy_and_motion": "S 86%; stretches Zn–S"}, {"frequency_cm-1": 288, "symmetry": "B1", "area_percent_of_strongest": "<1", "kinetic_energy_and_motion": "S 96%"}, {"frequency_cm-1": 296, "symmetry": "B2", "area_percent_of_strongest": 19, "kinetic_energy_and_motion": "S 88%; stretches Zn–S"}, {"frequency_cm-1": 296, "symmetry": "A1", "area_percent_of_strongest": 100, "kinetic_energy_and_motion": "S 100%; stretches Zn–S"}], "optical_modes_by_where_symmetry_allows_them": {"Raman": "2A1 + 2B1", "Raman and infrared": "4B2 + 6E", "neither Raman nor infrared": "A2"}, "mean_electronic_permittivity": 7.25}, "structure": {"cell": {"a": 5.783, "c": 11.514}, "sites": [["Hg", "4d", 0, 0.5, 0.25], ["Cd", "2a", 0, 0, 0], ["Zn", "2b", 0, 0, 0.5], ["S", "8i", 0.2349, 0.2349, 0.3835]], "relaxed_in": "r²SCAN", "starting_structure": "a calculated one from the Alexandria database"}, "ground_state": {"method": "r²SCAN", "program": "dft", "energy_above_hull_meV_per_atom": 24, "magnetic_order": "none"}, "notes_on_the_results": {"notes": ["Its lines under 50 cm⁻¹ aren't counted among the strongest, in the shares or in the efficiencies. They lie close to the laser's own line, and their areas go nearly as the inverse square of an unsure frequency. As calculated, and in percent of the strongest line above 50 cm⁻¹, those areas are 1 at 31 and 698 at 36 cm⁻¹.", "The line at 53 cm⁻¹ is 81% as strong as the strongest, so a small error could make them change places.", "In the vibration at 296 cm⁻¹, with the largest move of an atom taken as 0.1 Å, the first-order changes of length include +0.10 Å for Zn–S (2.34 Å long), −0.02 Å for Cd–S (2.55 Å long) and −0.05 Å for Hg–S (2.56 Å long).", "With a least direct gap of only 0.76 eV in r²SCAN, the Raman strengths are rough, and in our test a gap of 1.2 eV gave ZnO the wrong strongest line. They grow fast as a gap narrows, so any error in the gap shows in them, and a laser of 2.33 eV that is near the real gap, or above it, gives other strengths, by resonance.", "Polar modes are given at their transverse frequencies, with only the Raman area that is scattered within about 15 cm⁻¹ of those. Their longitudinal and oblique waves scatter at other frequencies, up to 302 cm⁻¹, and are left out of the lines, the total and the shares.", "A separate calculation of its harmonic spectrum, by frozen waves, found no imaginary mode at its own wavevectors.", "The remaining notes are on the crystal's structure and ground state.", "Without spin–orbit coupling, a narrow gap in r²SCAN of a compound of Sb, Te, Hg or Tl can be too wide as well as too narrow."]}, "run_times": {"this_property": ["r²SCAN DFPT Γ-point phonons, permittivity and Born charges with their ground state (8 atoms, 200 k-points, further k-points of its own for the field's response): 52 s on 16 vCPUs (AMD EPYC).", "r²SCAN DFPT Raman tensors and χ⁽²⁾ with their ground state (8 atoms, 4×4×4 k-mesh, 7×7×7 k-mesh for the density and further k-points of its own for the field's response): 3.0 min on 16 vCPUs (AMD EPYC).", "Together these used 61 vCPU-minutes."]}}